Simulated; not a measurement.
{"property": "core-level binding energies and their shifts (XPS)", "molecule": "SiMe2(NMe2)2", "molecule_name": "bis(dimethylamino)dimethylsilane", "structure_from": "One conformer of a single free molecule, which r²SCAN+rVV10 in our DFT code relaxed from the learned potential OrbMol's. Some such vapours are largely dimers, and some of these compounds may never have been made.", "definition": "A binding energy is the energy that takes one electron out of that atom's core shell, with the other electrons relaxed and the nuclei held, as in the main line of an X-ray photoelectron spectrum (XPS). It counts from the vacuum level. A shift is this line less the other, so that a positive one is a higher binding energy. Its initial-state part is the change in the depth of the shell's Kohn–Sham level without a hole, and its final-state part is the rest, which is negative where the hole is better screened. Satellites, multiplets and vibrations are left out.", "method": "Plane-wave PAW DFT in VASP 6.6.1, in r²SCAN, HSE06, RPBE and PBEsol, all on that one structure, with a cutoff of 450 eV, real-space projectors, Gaussian smearing of 0.05 eV and a cube 17 Å wide, with the Coulomb kernel cut off. The PAW files are Si_GW, C, H and N_GW. Each energy is the difference of two self-consistent total energies, with and without the hole (ΔSCF). The hole is spherical and has no spin, and the rest of the core is frozen. The runs have no spin. The electron leaves the molecule. With a hole the bands' fillings are held, with few or no empty bands, so VASP's warnings of too few bands and of their order are expected. The energy is minimised until a step gains under 3 meV, or for at most 40 steps (twice, if those still gain over 30), in PBEsol from the ground state's orbitals, and then in each other functional from the last one's. That aims at the state which grows out of the ground state, though where the hole pulls an empty level down, electrons can drift into it. Charges are Bader's, from critic2, and count the hole's own. They're only a rough guide to a shift, since a hole makes its atom's basin swell, and the border between two atoms of one element moves easily.", "scale": "The calculation gives only differences, so each functional is made to match one measured line of each element, which no shift depends on: Si 2p3/2 at 107.1 eV in SiH4 gas (our estimate from the 107.3 eV that Ozaki et al., 2016 give for Si 2p, which we take for the doublet's centre); C 1s at 290.84 eV in CH4 gas (as given by Wang and Chong, 2025); N 1s at 405.52 eV in NH3 gas (as given by Jana and Herbert, 2023).", "known_errors": "Our lab check was on free molecules. r²SCAN missed 90 measured shifts between two gases or two atoms of one by 0.14 eV on average, or 7% of their mean size (HSE06 by 0.16 eV, RPBE by 0.21 eV and PBEsol by 0.17 eV), and by 0.8 at most, and had the right sign in 86 of the 86 of 0.2 eV or more. That met our own marks. On the molecules by which we chose the PAW files, r²SCAN's shifts differed on average from those of all-electron PySCF, whose whole core relaxes, by 0.18 eV for Si (7%; 6 molecules; 0.11 eV in the final-state part alone), 0.05 eV for C (1%; 10 molecules; 0.03 eV in the final-state part alone) and 0.04 eV for N (1%; 8 molecules; 0.02 eV in the final-state part alone). A line also depends on its structure: bonds 0.02 Å shorter moved one molecule's Hf 4f by 0.22 eV.", "lines": [{"line": "Si 2p3/2", "atom": "Si1", "which_is": "Si bonded to 2 N and 2 C", "atoms_like_it_with_itself": 1, "bond_lengths_ang": {"N": [1.72, 1.72], "C": [1.87, 1.87]}, "binding_energy_eV": {"r²SCAN": 105.94, "HSE06": 105.97, "RPBE": 105.85, "PBEsol": 105.91}, "shifts": [{"from": "free SiH4's Si bonded to 4 H", "eV": {"r²SCAN": -1.16, "HSE06": -1.13, "RPBE": -1.25, "PBEsol": -1.19}, "initial-state_part_in_r²SCAN_eV": -0.5, "final-state_part_in_r²SCAN_eV": -0.66}], "in_r²SCAN": {"bader_charge_without_and_with_the_hole_e": [2.95, 2.45]}}, {"line": "C 1s", "atom": "C2", "which_is": "C bonded to 3 H and Si", "atoms_like_it_with_itself": 2, "bond_lengths_ang": {"H": [1.09, 1.09, 1.09], "Si": [1.87]}, "binding_energy_eV": {"r²SCAN": 289.58, "HSE06": 289.6, "RPBE": 289.55, "PBEsol": 289.63}, "shifts": [{"from": "free CH4's C bonded to 4 H", "eV": {"r²SCAN": -1.26, "HSE06": -1.24, "RPBE": -1.29, "PBEsol": -1.21}, "initial-state_part_in_r²SCAN_eV": -0.29, "final-state_part_in_r²SCAN_eV": -0.97}], "in_r²SCAN": {"bader_charge_without_and_with_the_hole_e": [-0.73, -1.38]}}, {"line": "C 1s", "atom": "C3", "which_is": "C bonded to 3 H and N", "atoms_like_it_with_itself": 4, "bond_lengths_ang": {"H": [1.09, 1.1, 1.1], "N": [1.45]}, "binding_energy_eV": {"r²SCAN": 291.0, "HSE06": 291.01, "RPBE": 290.93, "PBEsol": 290.98}, "shifts": [{"from": "free CH4's C bonded to 4 H", "eV": {"r²SCAN": 0.16, "HSE06": 0.17, "RPBE": 0.09, "PBEsol": 0.14}, "initial-state_part_in_r²SCAN_eV": 0.9, "final-state_part_in_r²SCAN_eV": -0.74}], "in_r²SCAN": {"bader_charge_without_and_with_the_hole_e": [0.46, -0.73], "range_of_the_like_atoms'_initial-state_shifts_from_this_one_eV": [0.0, 0.07]}}, {"line": "N 1s", "atom": "N4", "which_is": "N bonded to 2 C and Si", "atoms_like_it_with_itself": 2, "bond_lengths_ang": {"C": [1.45, 1.45], "Si": [1.72]}, "binding_energy_eV": {"r²SCAN": 403.65, "HSE06": 403.68, "RPBE": 403.6, "PBEsol": 403.81}, "shifts": [{"from": "free NH3's N bonded to 3 H", "eV": {"r²SCAN": -1.87, "HSE06": -1.84, "RPBE": -1.92, "PBEsol": -1.71}, "initial-state_part_in_r²SCAN_eV": -0.19, "final-state_part_in_r²SCAN_eV": -1.68}], "in_r²SCAN": {"bader_charge_without_and_with_the_hole_e": [-1.56, -1.32]}}], "agreement_of_the_functionals": {"shifts_whose_sign_they_agree_on": 3, "shifts_whose_sign_they_disagree_on": 0, "other_shifts_within_0.1_eV_of_zero_in_one_or_more": 1, "their_mean_span": "0.13 eV, or 11% of the shifts' mean size"}, "structure": {"about": "In Å. The atoms with lines are numbered.", "atoms": ["Si1 0.00 0.00 0.00", "C2 -0.90 1.64 -0.09", "C3 2.62 -0.74 0.44", "N4 -0.46 -0.98 1.34", "C -0.37 -0.97 -1.56", "H -1.44 -1.10 -1.74", "H 0.04 -0.43 -2.42", "H 0.09 -1.96 -1.54", "H -0.67 2.21 -0.99", "H -0.68 2.27 0.78", "H -1.98 1.45 -0.09", "N 1.68 0.34 0.22", "C 2.32 1.56 -0.21", "H 3.35 -0.46 1.20", "H 2.09 -1.63 0.78", "H 3.17 -1.00 -0.47", "H 3.07 1.88 0.53", "H 1.60 2.37 -0.32", "H 2.85 1.44 -1.17", "C -1.48 -2.01 1.30", "C -0.19 -0.53 2.69", "H -1.63 -2.35 0.28", "H -2.45 -1.66 1.69", "H -1.18 -2.87 1.90", "H 0.60 0.22 2.69", "H 0.16 -1.37 3.32", "H -1.07 -0.10 3.18"]}, "run_times": ["the ground state of a molecule in VASP, in PBEsol and then RPBE and then r²SCAN and then HSE06 (27 atoms): 267 s on 16 vCPUs (AMD EPYC).", "a core hole of a molecule in VASP, in PBEsol and then RPBE and then r²SCAN and then HSE06, 4 runs (27 atoms): 177 to 260 s each on 16 vCPUs (AMD EPYC, Intel Xeon)."]}